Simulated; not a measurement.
{"formula": "BiPO4", "space_group": "P2_1/m", "property": "point defect", "of": {"defect": "F on O's site", "site": ["O", "2e", 0.3675, 0.25, 0.605]}, "method": {"name": "DD-RSH-CAM supercell at one k-point, with the atoms held where r²SCAN left them after a search in PBEsol, and corrected for its size", "program": "VASP 6.6.1, with our DFT code for the band gap and the permittivities, and pydefect 0.10.1 for the correction", "known_error": "Seventeen donors' levels were 0.19 eV from measured ones on average, but the six deeper than 0.1 eV were 0.4 off and the worst 1.7."}, "notes": ["Only the nearest neighbours are listed, so longer bonds may be left out.", "In our tests on nine oxides of Zn, Cd or main-group metals, DD-RSH-CAM's gap was always wider than the measured one, by 0.7 eV on average. So this gap may be too wide, and levels may lie nearer one edge or both than is given.", "The remaining notes are on the crystal's structure and ground state.", "With spin–orbit coupling a gap in r²SCAN is usually too narrow, so it needn't be nearer the real one than the gap without."], "caution": "Some of these results are doubtful; see the notes after them.", "structure": {"cell": {"a": 4.729, "b": 7.105, "c": 4.883, "beta": 96.7}, "sites": [["Bi", "2e", 0.1627, 0.25, 0.1398], ["P", "2e", 0.6933, 0.25, 0.6259], ["O", "2e", 0.3675, 0.25, 0.605], ["O", "2e", 0.7639, 0.25, 0.324], ["O", "4f", 0.1741, 0.5801, 0.2094]], "relaxed_in": "r²SCAN", "starting_structure": "a calculated one from the Materials Project"}, "values": {"host_band_gap_eV": 6.56, "stable_charges": [1, -1], "transition_levels": [{"charges": "+1/-1", "above_valence_band_eV": 5.01, "below_conduction_band_eV": 1.55}]}, "ground_state": {"method": "r²SCAN", "program": "our DFT code", "energy_above_hull_meV_per_atom": 0, "magnetic_order": "none"}, "notes_on_the_results": {"notes": ["Charges from +1 to −1 were calculated, in a supercell of 48 atoms whose images lie 9.5 Å apart. There, at one mean-value k-point, away from Γ, VASP relaxed 13 defect structures with PBEsol, and then, with r²SCAN, the best at each charge that the defect held. A relaxation stops, often at its first step in the second functional, once it is predicted to gain under 4 meV more in the first or 8 meV in the second, and that gain is counted. One that runs out of steps may have up to 50 meV left. The size correction (after Kumagai and Oba) uses a static permittivity of 9 to 33 by axis. Of three sites it is on the one that is lowest at a charge of +1, by 0.09 and 0.18 eV in PBEsol. Its other charges were started only there, and on another site its levels may differ.", "VASP then ran DD-RSH-CAM on three of the defect's structures and on the perfect cell, with the atoms held. Those are the states that were stable in r²SCAN or might become so, and the hybrid hasn't tested any other charge. The valence-band top is the perfect cell's highest level, moved by r²SCAN's step from its k-point to the true top, and the gap of 6.6 eV is DD-RSH-CAM's by our DFT code. These values leave out spin–orbit coupling, which narrows the ground state's gap by 0.65 eV. DD-RSH-CAM's share of exact exchange falls from 100% at short range to 26% at long range, which is the inverse of the crystal's electronic permittivity, and is half way between at 0.4 Å.", "As the Fermi level rises through the gap, the defect's charge goes from +1 to −1. (+1/−1) lies 5.01 eV above the valence-band top and 1.55 eV below the conduction-band bottom. It takes more than one electron at once (negative U), and there the charge 0 lies 0.44 eV higher.", "Counting from the valence-band top, the study from r²SCAN's energies, in HSE06's gap of 5.3 eV, has (+1/−1) at 3.89 eV. That puts (+1/−1) 1.40 eV below HSE06's conduction-band bottom.", "At a charge of +1, it has 1 P at 1.60 Å, where O had 1 P at 1.53 Å. At a charge of −1, it has 1 Bi at 2.05 Å, where O had 1 P at 1.53 Å (of which 1 P is now 2.67 Å away), and lies 1.1 Å off the site, and one O atom has moved 1.1 Å towards the defect's site.", "At a charge of 0, DD-RSH-CAM leaves a force of 1.4 eV/Å, net of any in the perfect cell, on an atom of a localised state that misses being stable by 0.44 eV, so that state might gain up to some tenths of an eV by relaxing.", "The remaining notes are on the crystal's structure and ground state.", "The crystal's relaxation moved far from the starting structure.", "Without spin–orbit coupling, a wide gap in r²SCAN of an oxide of Bi is typically within about 10% of the measured edge of absorption."]}, "run_times": {"this_property": ["Our DFT code, r²SCAN DFPT permittivity and Born charges with their ground state (12 atoms, 60 k-points, further k-points of its own for the field's response): 11 s on 16 vCPUs (AMD EPYC).", "Our DFT code, RPA@r²SCAN dielectric matrix at one q-point with its ground state (12 atoms, 4 k-points, 680 empty bands, 150 eV screening cutoff): 14 s on 16 vCPUs (AMD EPYC).", "Our DFT code, DD-RSH-CAM single point (12 atoms, 45 k-points): 36 s on 16 vCPUs (AMD EPYC).", "Our DFT code, DD-RSH-CAM's screened stand-in single point with band energies (12 atoms, 45 k-points, bands at 8 k-points): 72 s on 16 vCPUs (AMD EPYC).", "Our DFT code, r²SCAN single point (12 atoms, 60 k-points): 10 s on 4 vCPUs (Intel Xeon).", "Our DFT code, HSE06 single point with band energies (12 atoms, 45 k-points, bands at 8 k-points): 61 s on 16 vCPUs (AMD EPYC).", "Our DFT code, r²SCAN single point with band energies (12 atoms, 108 k-points, bands at 4 k-points): 9 s on 4 vCPUs (AMD EPYC).", "Our DFT code, r²SCAN DFPT Γ-point phonons, permittivity and Born charges with their ground state (12 atoms, 60 k-points, further k-points of its own for the field's response): 26 s on 16 vCPUs (AMD EPYC).", "pydefect, finite-size charge corrections, 14 runs: 2 to 3 s each on 4 vCPUs (AMD EPYC), summing to 30 s.", "Its runs, timed or not, include those on the perfect crystal, and the semilocal search for the defect's structures."]}}